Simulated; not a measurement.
{"formula": "ScI2", "space_group": "P6_3mc", "property": "electric field gradients and quadrupole couplings", "method": {"name": "r²SCAN+rVV10", "program": "dft", "known_error": "In our tests on 74 crystals, none a known magnet or with a U, 83 quadrupole couplings lay typically 10% from the measured ones, but small ones can be far off, and in four salts with nearly degenerate d orbitals Fe's Mössbauer splittings were mostly 1.6 to 3 times too large."}, "notes": ["The gradients are for atoms at rest. Vzz is the tensor's principal value of largest size. A coupling is the size of eQVzz/h, for the isotope's tabulated quadrupole moment Q (Stone, IAEA, INDC(NDS)-0833, 2021). A site's number counts its element's sites in the structure's order.", "Spin–orbit coupling is left out, which can move the gradients at and beside I. In our tests it moved some heavy elements' by next to nothing, and Bi's in Bi₂Se₃ by over half.", "The gradients are those of the magnetic state, whose order, uneven filling of the orbitals or slight distortion can give a site a gradient or an asymmetry that the structure's symmetry forbids. Where it makes a site's atoms differ, the largest is given. An NQR line leaves out the hyperfine field of that order, which would split it.", "The remaining notes are on the crystal's structure and ground state.", "Without a U, r²SCAN+rVV10 can turn an insulating oxide or halide with moments into a metal.", "r²SCAN+rVV10 can give a metal moments that are too large, or that the real one lacks, and can choose the wrong order."], "caution": "Some of these results are doubtful; see the notes after them.", "values": {"sites": {"Sc": {"Vzz_1e21_V_per_m2": -1.42, "asymmetry": 0.0, "isotope": "45Sc", "quadrupole_coupling_size_MHz": 7.54, "highest_NQR_line_MHz": 1.62}, "I1": {"Vzz_1e21_V_per_m2": 3.14, "asymmetry": 0.0, "Vzz_axis": "along c", "isotope": "127I", "quadrupole_coupling_size_MHz": 52.2, "highest_NQR_line_MHz": 15.7}, "I2": {"Vzz_1e21_V_per_m2": 2.82, "asymmetry": 0.0, "Vzz_axis": "along c", "isotope": "127I", "quadrupole_coupling_size_MHz": 46.9, "highest_NQR_line_MHz": 14.1}}}, "structure": {"cell": {"a": 4.02, "c": 14.173}, "sites": [["Sc", "2b", "1/3", "2/3", 0], ["I", "2a", 0, 0, 0.1271], ["I", "2b", "1/3", "2/3", 0.373]], "relaxed_in": "r²SCAN+rVV10", "starting_structure": "a calculated one from the Alexandria database"}, "ground_state": {"method": "r²SCAN+rVV10", "program": "dft", "energy_above_hull_meV_per_atom": 25, "magnetic_order": "ferromagnetic"}, "notes_on_the_results": {"notes": ["By Löwdin's projections, I1's p orbital along the axis of Vzz holds 1.78 electrons, and the two across it 1.77 each on average; I2's p orbital along the axis of Vzz holds 1.78 electrons, and the two across it 1.77 each on average. These counts move charge from anions to cations, so they compare only between sites with like neighbours, and to about 0.03 electron. In our tests an imbalance of under 0.2 electron followed the gradient poorly.", "At Sc, a coarser mesh of k-points may change the gradient by up to a quarter, or by 0.04 × 10²¹ V/m² where it is small."]}, "run_times": {"this_property": ["r²SCAN+rVV10 single point with electric field gradients, 2 runs (6 atoms, spin-polarised): 31 s (1,280 k-points) and 1.8 min (2,400 k-points) on 16 vCPUs.", "r²SCAN+rVV10 single point (6 atoms, 576 k-points, spin-polarised): 2.7 min on 4 vCPUs (Intel Xeon).", "Together these used 48 vCPU-minutes."]}}